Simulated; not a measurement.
{"formula": "C12H12CaN2O8", "space_group": "P2_1/c", "property": "effective masses", "method": {"name": "r²SCAN+rVV10 without spin–orbit coupling or phonons, as the bare bands' conductivity masses, averaged over each edge's carriers at 300 K", "program": "The DFT code and BoltzTraP2 26.3.1"}, "notes": ["The layers lie in the bc plane.", "A carrier's mass is the harmonic mean over directions.", "The distance to the next band is the least at one k-point, among the states within 0.1 eV of the edge.", "A density-of-states mass gives the effective density of states at 300 K, and can lie under the conductivity mass where a band isn't parabolic.", "Values are capped at 50 mₑ. A heavier mass is only rough, and the interpolation's noise can make it far too light.", "Coordinates of k are in the reciprocal axes of the conventional cell.", "The remaining notes are on the crystal's structure and ground state.", "The gap in r²SCAN+rVV10 is typically 20 to 30% too narrow, by our tests."], "caution": "Some of these results are doubtful; see the notes after them.", "values": {"electron_mass_mₑ": 3.9, "electron_masses_by_direction_mₑ": {"at 21° from [101]": 2.5, "at 14° from [10−1]": 4.0, "along b": 8.5}, "electron_mass_within_layers_mₑ": 5.0, "electron_density_of_states_mass_mₑ": 5.0, "effective_density_of_conduction_states_at_300_K_per_cm3": 2.8e+20, "conduction_bottom_at": "near k = (0.47, 0, −0.47)", "distance_to_the_next_conduction_band_eV": 0.0, "hole_mass_mₑ": 18, "hole_masses_by_direction_mₑ": {"at 4° from c": 9.5, "at 4° from the normal to the bc plane": 22, "along b": "over 50"}, "hole_mass_within_layers_mₑ": 16, "hole_density_of_states_mass_mₑ": 14, "effective_density_of_valence_states_at_300_K_per_cm3": 1.3e+21, "valence_top_at": "near k = (0.19, 0.01, −0.49)", "distance_to_the_next_valence_band_eV": 0.0}, "structure": {"cell": {"a": 7.77, "b": 9.825, "c": 8.766, "beta": 94.91}, "sites": [["Ca", "2a", 0, 0, 0], ["C", "4e", 0.0897, 0.2065, 0.3138], ["C", "4e", 0.1868, 0.5147, 0.9429], ["C", "4e", 0.1997, 0.1265, 0.4317], ["C", "4e", 0.2775, 0.5825, 0.0618], ["C", "4e", 0.3117, 0.194, 0.5384], ["C", "4e", 0.4025, 0.1232, 0.6541], ["O", "4e", 0.018, 0.1435, 0.2015], ["O", "4e", 0.0753, 0.1681, 0.8372], ["O", "4e", 0.2962, 0.5661, 0.5414], ["O", "4e", 0.4643, 0.5794, 0.2809], ["N", "4e", 0.3818, 0.5131, 0.1665], ["H", "4e", 0.1031, 0.5725, 0.8611], ["H", "4e", 0.2718, 0.6913, 0.0805], ["H", "4e", 0.3266, 0.1968, 0.0331], ["H", "4e", 0.3515, 0.5767, 0.4452], ["H", "4e", 0.38, 0.5162, 0.6113], ["H", "4e", 0.4903, 0.1707, 0.7405]], "relaxed_in": "r²SCAN+rVV10", "starting_structure": "a measured one from the Crystallography Open Database"}, "ground_state": {"method": "r²SCAN+rVV10", "program": "dft", "energy_above_hull_meV_per_atom": 266, "magnetic_order": "none"}, "notes_on_the_results": {"notes": ["Holes, whose edge lies at a point near k = (0.19, 0.01, −0.49): 9.51 mₑ at 4° from c, 21.5 at 4° from the normal to the bc plane and 60 along b, with a harmonic mean of 17.8. Within the layers the mass runs from 9.54 mₑ along c to 60 along b, with a harmonic mean of 16.5, or 16.0 with the heavier counted as 50. Their density-of-states mass, with all bands and valleys, is 13.6 mₑ. At the edge's own wavevector, the next band lies 0.03 eV lower. Among the states within 0.1 eV of the edge, that vertical distance falls to zero."], "on_the_method": {"known_error": "We have no test on bands as narrow as its electrons' and holes', whose masses depend strongly on the functional, and whose real carriers often hop as small polarons."}}, "run_times": {"this_property": ["r²SCAN+rVV10 single point with band energies, 6 runs (70 atoms, 16 k-points): from 9 s (bands at 2 k-points) to 77 s (bands at 320 k-points) on 16 vCPUs (AMD EPYC), summing to 4.0 min.", "BoltzTraP2, band interpolation and Boltzmann transport (70 atoms, 10 bands, 260 irreducible k-points): 6 s on 4 vCPUs (AMD EPYC).", "Together these used 64 vCPU-minutes."]}}